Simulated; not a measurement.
{"defect": "a vacancy of O", "place": "2.0 Å from the electrode's outer plane at interface 1", "stack": "amorphous Al₂O₃ between TaN(001) electrodes with 4.8 more O per nm²", "series": ["A vacancy of O, in a stack of amorphous Al₂O₃ between TaN(001) electrodes with 4.8 more O per nm², by its depth", "A vacancy of O at the interface, for amorphous Al₂O₃ between electrodes, by the electrode"], "model": "The clean cell has 327 atoms and an area of 126 Å², with sides of 11.2 and 11.2 Å. It repeats the electrode and the oxide with no vacuum, so it's a shorted capacitor with two interfaces, whose outer planes of metal are 19.5 Å apart. The electrode is 5 atomic planes of stoichiometric rock-salt TaN(001). It has r²SCAN's lattice. The oxide has 6 O atoms beyond its formula for each interface. So thin a glass lies partly in layers along the electrodes. In r²SCAN this glass's bands lie about 0.4 eV higher in its middle than near its faces, which a charged defect feels, and which the given edges average out. The learned potential PET-MAD melted the oxide and cooled it over 19 ps to its bulk's density, with springs that kept the electrode whole and the layers from mixing. r²SCAN took the lowest of 3 such stacks, tried 28 local disturbances on it (none of the last round lowered it by over 0.06 eV), and relaxed its atoms and period. It is one model, and a real interface has many structures. A barrier comes from a straight line through the oxide's inner potentials, extended towards the metal, though in a glass they can bend. ", "method": "Plane-wave PAW DFT, with waves that fade out about a cutoff of 510 eV and end at 561, a shifted 2×2×1 k-mesh and 0.2 eV of Gaussian smearing, extrapolated to none. The meta-GGA r²SCAN relaxed all the atoms. The screened hybrid HSE06, the meta-GGA LAK and the GGA PBEsol are single points on its structures. Each functional's last run had a search for lower electronic states, and a free spin unless a note says otherwise. A hybrid gives the oxide the widest gap of these, and is the least suited to the metal. The learned potential PET-MAD relaxed 10 starts at this site. r²SCAN relaxed 1 of the resulting forms. Before r²SCAN's lowest form was chosen, another learned potential relaxed 64 distortions of the best so far, and r²SCAN relaxed 1 of the new forms that it gave. The lattice is the clean stack's. Every formation energy includes r²SCAN's step to a 4×4×1 mesh, which is +0.04 eV. The oxide's band edges are its bulk's in the same functional, lined up by the potential at its inner atoms. A glass's lie in the tails of its bands. The cell is neutral, so any charge on the defect comes from the electrodes, whose Fermi level sets it. Every value is for this cell's 8.0 × 10¹³ defects per cm², with no correction to a lone defect. Inside the oxide that density favours smaller charges, lowers a positive defect's levels and raises a negative one's. No value has vibrations or temperature.", "known_errors": "Against 10 measured barriers for electrons, in stacks with stoichiometric interfaces, HSE06 was 1.34 eV off on average (42% of their size), mostly too low. That failed our check, as it did no better between like cases than predicting no change. Against 8 measured barriers for electrons, in stacks with oxidised interfaces, HSE06 was 0.80 eV off on average (25% of their size), mostly too low. That failed our check, as it did no better between like cases than predicting no change. A defect's shift of the barrier had the measured sign in 9 of 9 cases in HSE06, as a median over sites, though 7 of those medians were under 0.1 eV. No formation energy or size of a shift was checked. Where this model's barriers differ from a real gate's, a defect inside the oxide can take another charge there, and its energy differs by about its charge times that. In r²SCAN, doubling the cell's area (at one k-point) lowered the formation energies of charged defects inside the oxide by 0.07 to 0.21 eV in HfO₂ (four cases, averaging 3.5% of their mean size) and by 0.4 to 0.5 eV in SiO₂ (three, 23%). It moved two in amorphous Al₂O₃ by −0.1 and +0.7 eV, the second of which had rebuilt the small cell's glass, and two at an interface by up to 0.06 eV. A harder search, from other random starts, agreed within 0.02 eV in 22 of 23 sampled cases, and lowered one O vacancy in a glass by 1.4 eV (23%). Both used only PET-MAD. Further starts from another learned potential lowered 5 of 50 cases by over 0.1 eV, by a median of 0.4 eV (19%) and up to 4.8, and the method says whether this case had those. No search annealed, so a lower form can still be missed, above all in a glass.", "notes": ["In r²SCAN Al200 has left its site, 2.1 Å from the electrode's outer plane at interface 1, for a place 1.9 Å away and 2.8 Å from the electrode's outer plane at interface 1. So the values are of the defect together with that rearrangement.", "In r²SCAN the bonding also changed over 5 Å from the defect (6 bonds), which is particular to this model, and the bands' shifts include that dipole. Atoms there moved by up to 1.0 Å, so in another cell the energy could differ by half an eV or more.", "The barrier's shift is this form's, and not the defect's in general. In r²SCAN another form, in which no atom has left its site, is 0.61 eV higher, and at this cell's density shifts it by −0.38 eV instead of −0.03."], "conventions": "A formation energy exchanges atoms with O₂ molecules. Edges and peaks count from the Fermi level, and the near atoms' places from the defect, with z rising through the oxide from interface 1 to 2. The barrier runs from the Fermi level to the oxide's conduction edge. The bands' shift fades towards a far electrode because the two are shorted. The barrier's shift follows that of the bands back to the nearer interface, and a positive one raises the electrode's effective work function. A peak is one in the density of Kohn–Sham states on the oxide's atoms near the defect, between −5 and +2.8 eV, and isn't a charge transition level. An orbital of both spins that lay wholly on those atoms would count as two states. The energy of moving this site's O atom elsewhere is the vacancy's formation energy plus that of the O in its new place, in a separate cell with r²SCAN's structure, so the two don't interact. A negative scavenging energy means that the electrode's interior would take it. An O that is added at the interface often takes another's site and pushes that one along it or into the oxide, so its energy depends on this model's structure.", "the_site_in_the_clean_stack_in_r²SCAN": [{"atom": "O190", "bonds_angstrom": ["Al 1.88", "Ta 1.97", "Al 1.98"], "bader_charge": -1.49}], "formation_energy_eV": {"HSE06": 4.93, "LAK": 5.32, "r²SCAN": 5.31, "PBEsol": 5.08}, "scavenging_energies_eV": {"between the electrode's inner atoms": {"HSE06": 4.45, "LAK": 3.86, "r²SCAN": 4.32, "PBEsol": 4.84}}, "moving_its_O_to_the_nearer_interface_eV": {"HSE06": 2.56, "LAK": 2.36, "r²SCAN": 2.41, "PBEsol": 2.39}, "agreement_of_the_functionals": {"formation_energy": "the same sign in all, with a spread of 0.39 eV, or 8% of its mean size", "shift_of_the_barrier": "within 0.02 eV of zero in some, with a spread of 0.03 eV"}, "relaxed_structure": {"r²SCAN": {"bonds_angstrom": {"Al217": {"O143": 1.74, "O254": 1.8, "O304": 1.82, "O197": 1.84}, "Ta128": {"N98": 2.05, "N121": 2.1, "N120": 2.11, "N108": 2.14, "N127": 2.18}, "Al200": {"O319": 1.76, "O321": 1.77, "O197": 1.78, "O158": 1.8}}, "distances_across_the_vacancy_angstrom": {"Al217–Al200": {"now": 3.29, "clean": 2.88}, "Ta128–Al200": {"now": 4.61, "clean": 3.03}, "Al217–Ta128": {"now": 4.23, "clean": 3.8}}, "new_bonds_between_host_atoms_angstrom": {"Al142–O302": 1.97, "Al157–O294": 2.07, "O158–Al200": 1.8, "Al163–O219": 1.84, "Al168–O308": 1.81, "Al236–O299": 1.79, "Al241–O317": 1.78, "O246–Al286": 2.1}, "broken_bonds_angstrom": {"N120–Al200": 3.19, "O143–Al285": 2.94, "O158–Al241": 3.22, "Al163–O245": 2.66, "Al168–O237": 2.97, "Al185–O304": 2.87, "Al200–O318": 3.72, "Al217–O219": 2.84, "Al236–O294": 3.33}, "largest_move_of_a_host_atom_angstrom": {"within 5 Å": 1.88, "beyond": 1.03}, "near_atoms_angstrom": {"Al217": [0.37, 0.08, 1.99], "O254": [-0.06, -1.58, 1.43], "Ta128": [-0.05, -0.1, -2.22], "O143": [-0.29, 1.66, 1.72], "N121": [-0.51, 1.92, -1.86], "N120": [2.02, 0.2, -1.95], "O197": [2.18, 0.29, 1.81], "N108": [0.32, -2.18, -1.92], "O318": [1.59, 2.54, -0.13], "Al236": [1.11, -2.71, 0.74], "N127": [-2.18, -0.54, -2.07], "O238": [-2.7, 1.5, -0.07], "O319": [2.49, -1.88, 0.03], "Al303": [0.27, 3.04, 0.84], "O219": [-2.41, -0.52, 2.09], "O192": [-1.92, -2.7, 0.02], "Al163": [-2.02, -2.28, 1.75], "Al200": [3.38, -0.58, 0.83], "O304": [0.24, -0.21, 3.78], "N98": [-0.13, -0.13, -4.27], "O321": [4.25, 0.65, -0.1], "O158": [4.78, -1.23, 1.75]}}}, "other_minima_without_the_electronic_search": {"r²SCAN": [{"eV_higher": 0.61}]}, "electrons": {"HSE06": {"those_edges_as_the_layer_of_defects_shifts_them_eV": {"valence": -3.83, "conduction": 1.61}, "peaks_that_it_adds_in_that_gap": "none found", "bader_electrons_gained_by_the_electrode": 0.91, "bader_charges": {"Al217": 2.57, "Ta128": 2.21, "Al200": 2.57}, "their_changes_from_the_clean_stack": {"Al217": -0.02, "Ta128": -0.24, "Al200": -0.01}, "spin_on_the_near_atoms_muB": 0.0, "shift_of_the_oxide's_bands_eV_by_distance_from_that_interface": {"5 Å": 0.04, "7 Å": -0.09, "10 Å": -0.08, "13 Å": -0.07, "16 Å": -0.09}}, "LAK": {"those_edges_as_the_layer_of_defects_shifts_them_eV": {"valence": -3.19, "conduction": 1.29}, "peaks_that_it_adds_in_that_gap": "none found", "bader_electrons_gained_by_the_electrode": 0.92, "bader_charges": {"Al217": 2.58, "Ta128": 2.27, "Al200": 2.59}, "their_changes_from_the_clean_stack": {"Al217": -0.02, "Ta128": -0.24, "Al200": -0.01}, "spin_on_the_near_atoms_muB": 0.0, "shift_of_the_oxide's_bands_eV_by_distance_from_that_interface": {"5 Å": 0.04, "7 Å": -0.09, "10 Å": -0.07, "13 Å": -0.06, "16 Å": -0.08}}, "r²SCAN": {"those_edges_as_the_layer_of_defects_shifts_them_eV": {"valence": -3.06, "conduction": 1.31}, "peaks_that_it_adds_in_that_gap": "none found", "bader_electrons_gained_by_the_electrode": 0.87, "bader_charges": {"Al217": 2.58, "Ta128": 2.16, "Al200": 2.58}, "their_changes_from_the_clean_stack": {"Al217": -0.02, "Ta128": -0.24, "Al200": -0.01}, "spin_on_the_near_atoms_muB": 0.0, "shift_of_the_oxide's_bands_eV_by_distance_from_that_interface": {"5 Å": 0.05, "7 Å": -0.08, "10 Å": -0.06, "13 Å": -0.06, "16 Å": -0.07}}, "PBEsol": {"those_edges_as_the_layer_of_defects_shifts_them_eV": {"valence": -2.75, "conduction": 0.86}, "peaks_that_it_adds_in_that_gap": "none found", "bader_electrons_gained_by_the_electrode": 0.81, "bader_charges": {"Al217": 2.52, "Ta128": 2.02, "Al200": 2.53}, "their_changes_from_the_clean_stack": {"Al217": -0.02, "Ta128": -0.23, "Al200": -0.01}, "spin_on_the_near_atoms_muB": 0.0, "shift_of_the_oxide's_bands_eV_by_distance_from_that_interface": {"5 Å": 0.06, "7 Å": -0.06, "10 Å": -0.05, "13 Å": -0.05, "16 Å": -0.06}}}, "run_times": ["search of the defect's forms with the learned potential PET-MAD, 3 runs (326 to 328 atoms): 272 to 902 s each on 16 vCPUs (AMD EPYC, Intel Xeon).", "relaxation with r²SCAN, 20 runs (326 to 328 atoms): 197 to 1,706 s each on 16 vCPUs (AMD EPYC, Intel Xeon).", "single point with r²SCAN, 8 runs (326 to 328 atoms): 277 to 1,118 s each on 32 vCPUs (AMD EPYC, Intel Xeon).", "relaxations with a learned potential, and not DFT, 3 runs (326 to 328 atoms): 15 to 16 s each on one shared H100.", "single point with HSE06, 4 runs (326 to 328 atoms): 200 to 240 s each on one H200.", "single point with LAK, 4 runs (326 to 328 atoms): 635 to 2,837 s each on 32 vCPUs (AMD EPYC, Intel Xeon).", "single point with PBEsol, 4 runs (326 to 328 atoms): 501 to 1,352 s each on 32 vCPUs (AMD EPYC, Intel Xeon).", "survey of an interstitial's places with the learned potential PET-MAD, 2 runs (328 atoms): 178 to 303 s each on 16 vCPUs (AMD EPYC)."]}